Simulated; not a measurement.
{"formula": "Sr3SiO5", "space_group": "P4/ncc", "property": "core-level shift in X-ray photoemission", "of": {"line": "Sr 3d", "reference": "strontium, in space group 225"}, "method": {"name": "r²SCAN without spin–orbit coupling, with a core electron taken out of one atom in a supercell of 72 atoms, and the valence electrons relaxed (ΔSCF). Our own script subtracts the reference crystal's result", "program": "VASP 6.6.1, with our DFT code and pydefect 0.10.1 for a charged supercell's images", "known_error": "In our tests on 16 lines of oxides with a gap, 11 shifts were 0.4 to 1.5 eV above the measured ones, by 1.1 on average, and the others, which were Ti's and those of the narrow-gap Bi₂O₂Se, were up to 0.8 below them."}, "notes": ["The hole leaves the supercell charged. The screening part includes a correction of +0.63 eV for its periodic images, with the electrons' permittivity of 3.2 that our DFT code gives in r²SCAN.", "Counted from the valence band's top, as the known error's measurements of such crystals are too, a shift tells as much of that top as of the atom's charge. Counted from the Fermi level, as most spectra are, the line would lie higher by up to that top's real distance from the conduction band. The top is r²SCAN's, whose error differs between kinds of state, so a small shift between two crystals with unlike tops may be the functional's.", "The sites of Sr are numbered as the structure lists them, and a value without a site is the mean over its atoms.", "A positive shift is a higher binding energy than the reference's. The initial-state part is from the level's depth in the ground state, and the screening part is positive where the hole is screened less well than in the reference. Satellites, vibrations and surfaces are left out.", "The level's depth is from the crystal's own cell, and the screening part from two runs of the supercell with the same settings, with the hole and without. There the hole's atom is a species of its own, and the others may have softer PAW files.", "The reference was calculated at its measured structure.", "The remaining notes are on the crystal's structure and ground state.", "The gap in r²SCAN is typically 20 to 30% too narrow, by our tests."], "caution": "The crystal's structure or ground state is in some doubt; see the notes after the results.", "values": {"binding_energy_from_the_valence_band_top_eV": 131.81, "binding_energy_shift_eV": -2.39, "initial_state_part_eV": -4.24, "screening_part_eV": 1.85, "binding_energy_from_the_valence_band_top_by_site_eV": {"Sr1": 132.09, "Sr2": 131.67}, "binding_energy_shift_by_site_eV": {"Sr1": -2.11, "Sr2": -2.53}, "initial_state_part_by_site_eV": {"Sr1": -3.99, "Sr2": -4.36}, "screening_part_by_site_eV": {"Sr1": 1.87, "Sr2": 1.84}, "counted_from": "the valence band's top", "reference_counted_from": "the Fermi level"}, "structure": {"origin_choice": 2, "cell": {"a": 6.956, "c": 10.788}, "sites": [["Sr", "4c", 0.25, 0.25, 0.0088], ["Sr", "8f", 0.0614, 0.9386, 0.25], ["Si", "4b", 0.75, 0.25, 0], ["O", "4c", 0.25, 0.25, 0.2798], ["O", "16g", 0.0911, 0.6521, 0.4079]], "relaxed_in": "r²SCAN", "starting_structure": "a measured one from the Crystallography Open Database"}, "ground_state": {"method": "r²SCAN", "program": "our DFT code", "energy_above_hull_meV_per_atom": 6, "magnetic_order": "none"}, "notes_on_the_results": {"notes": ["The remaining notes are on the crystal's structure and ground state.", "Learned potentials relaxed some other structures of this formula and put them higher, and DFT didn't calculate them, so one may still be lower."]}, "run_times": {"this_property": ["Our DFT code, r²SCAN DFPT permittivity and Born charges with their ground state (36 atoms, 36 k-points): 4.0 min on 16 vCPUs (Intel Xeon).", "pydefect, image-charge correction: 2 s on 4 vCPUs (Intel Xeon).", "Its runs, timed or not, include those on its reference."]}}